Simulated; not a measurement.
{"formula": "Ba2Mn2OSe2F2", "space_group": "I4/mmm", "property": "surface energy and band edges", "of": {"face": "(0 0 1)", "terminations": ["half a plane of Ba, with 2 F at 1.56 Å beneath it as cut", "half a plane of Ba, with Se at 1.57 Å beneath it as cut"]}, "method": {"name": "r²SCAN on a slab", "program": "dft"}, "notes": ["Those differ slightly, which adds to the error of any difference between the runs, and can by itself fail a check.", "The cut leaves half of one plane on each side, and a face that ends in a whole plane can have very different values.", "The slab's two sides differ, so its energy and stress are their means, and any pair of numbers is in the order of the terminations.", "The slab is bare and stoichiometric. A learned potential (PET-OMat) chose its cut and starting positions, from which r²SCAN relaxed it, with its middle held.", "The remaining notes are on the crystal's structure and ground state.", "r²SCAN can choose the wrong magnetic order, or give one to a crystal that really has none."], "caution": "Some of these results are doubtful; see the notes after them.", "structure": {"cell": {"a": 4.239, "c": 19.886}, "sites": [["Ba", "4e", 0, 0, 0.1715], ["Mn", "4c", 0, 0.5, 0], ["O", "2a", 0, 0, 0], ["Se", "4e", 0, 0, 0.4073], ["F", "4d", 0, 0.5, 0.25]], "relaxed_in": "r²SCAN", "starting_structure": "a calculated one from the Materials Project", "slab": {"atoms": 54, "thickness_A": 29.8, "surface_cell": {"a": 6.0, "b": 6.0, "gamma": 90.0}}}, "values": {"mean_surface_energy_J_per_m2": null, "ionisation_energy_eV": null, "electron_affinity_eV": null}, "ground_state": {"method": "r²SCAN", "program": "dft", "energy_above_hull_meV_per_atom": 0, "magnetic_order": "antiferromagnetic"}, "notes_on_the_results": {"notes": ["The slab, or the cell that it's set against, may not have kept the crystal's state of spins and orbitals, since the slab has under a quarter of that cell's gap. So its figures are unreliable, and none is given as a value.", "The cut breaks 11.1 Ba–F (2.63 Å) and 11.1 Ba–Se (3.38 Å) bonds per nm², besides 2.8 Ba–O (3.41 Å) contacts, for the two new faces together.", "The remaining notes are on the crystal's structure and ground state.", "Without a U, the gap in r²SCAN of a compound with moments on an open d shell can be several times too narrow."], "on_the_method": {"known_error": "None applies, since it gives no value."}}, "run_times": {"this_property": ["The learned potential PET-OMat, first guess at the structure, which DFT may not use (9 atoms): 13 s on 4 vCPUs (AMD EPYC).", "The learned potential PET-OMat, screening and relaxations of candidate slabs, 4 runs (at most 96 atoms): from 33 s (1 face) to 7.2 min (13 faces) on 16 vCPUs, summing to 10 min.", "r²SCAN single point, 25 runs (spin-polarised): from 9 s (18 atoms, 48 k-points) to 3.0 min (90 atoms, 6 k-points, cell with vacuum) on 16 vCPUs (AMD EPYC), summing to 27 min.", "r²SCAN single point, 5 runs (spin-polarised): from 21 s (9 atoms, 60 k-points) to 35 s (18 atoms, 30 k-points) on 4 vCPUs (AMD EPYC), summing to 2.4 min.", "r²SCAN relaxation in a fixed cell, 12 runs (spin-polarised, cell with vacuum): from 40 s (36 atoms, 9 k-points, 6 steps) to 3.5 min (90 atoms, 4 k-points, 6 steps) on 16 vCPUs (AMD EPYC), summing to 21 min.", "r²SCAN single point with band energies, 6 runs (spin-polarised, cell with vacuum): from 2.5 min (45 atoms, 10 k-points, bands at 24 k-points) to 16 min (90 atoms, 6 k-points, bands at 17 k-points) on 16 vCPUs, summing to 34 min.", "r²SCAN single point with band energies (9 atoms, 75 k-points, bands at 1 k-point, spin-polarised): 17 s on 4 vCPUs (AMD EPYC).", "HSE06 single point with band energies (9 atoms, 75 k-points, bands at 5 k-points, spin-polarised): 42 s on 16 vCPUs (AMD EPYC).", "HSE06 single point, 3 runs (9 k-points, spin-polarised, cell with vacuum): from 40 min (27 atoms) to 57 min (36 atoms) on 16 vCPUs (AMD EPYC), summing to 2.3 h.", "HSE06 single point, 3 runs (54 atoms, spin-polarised, cell with vacuum): from 40 min (3 k-points) to 1.7 h (4 k-points) on 32 vCPUs (AMD EPYC), summing to 3.1 h.", "r²SCAN single point, 2 runs (spin-polarised, cell with vacuum): 8.1 min (54 atoms, 16 k-points) and 10 min (36 atoms, 100 k-points) on 16 vCPUs (AMD EPYC).", "r²SCAN single point, 2 runs (54 atoms, 100 k-points, spin-polarised, cell with vacuum): 30 to 40 min each on 32 vCPUs (AMD EPYC).", "r²SCAN relaxation in a fixed cell, 3 runs (spin-polarised, cell with vacuum): from 7.7 min (36 atoms, 9 k-points, 5 steps) to 2.1 h (54 atoms, 49 k-points, 6 steps) on 16 vCPUs (AMD EPYC), summing to 2.5 h.", "r²SCAN single point with band energies (54 atoms, 100 k-points, bands at 38 k-points, spin-polarised, cell with vacuum): 42 min on 32 vCPUs (AMD EPYC).", "Together these used 266 vCPU-hours.", "These runs were for 7 cuts of its faces together."]}}